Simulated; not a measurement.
{"formula": "Dy3NiGaS7", "space_group": "P6_3", "property": "band gap", "method": {"name": "HSE06, without phonons or spin–orbit coupling", "program": "our DFT code", "known_error": "In our tests on 44 magnetic insulators of 3d metals, HSE06 missed the measured gap, mostly an edge of absorption, by 0.7 eV on average, and was usually too wide."}, "notes": ["Real 4f levels can lie within the gap, and absorb light below it.", "HSE06 can open a false gap in a magnetic chalcogenide, pnictide or intermetallic compound of V, Cr, Fe, Co or Ni that is really a metal, or make a real gap far too wide: in one of our tests three times the measured one.", "Excitations within a partly filled d shell can absorb light far below this gap.", "The remaining notes are on the crystal's structure and ground state.", "Dy is calculated as trivalent, with its 4f electrons held in the core, so their moment and levels are left out. Its PAW file is pslibrary's, regenerated with an added f projector that was set by agreement with VASP.", "r²SCAN can choose the wrong magnetic order, or give one to a crystal that really has none."], "values": {"band_gap_eV": 2.85, "gap_type": "indirect", "valence_top_at": "Γ", "conduction_bottom_at": "L", "least_direct_gap_eV": 2.97, "least_direct_gap_at": "Γ"}, "structure": {"cell": {"a": 9.555, "c": 6.143}, "sites": [["Dy", "6c", 0.1564, 0.3763, 0], ["Ni", "2a", 0, 0, 0.3331], ["Ga", "2b", "1/3", "2/3", 0.4264], ["S", "2b", "1/3", "2/3", 0.7913], ["S", "6c", 0.0875, 0.5666, 0.2691], ["S", "6c", 0.1014, 0.2322, 0.5937]], "relaxed_in": "r²SCAN", "starting_structure": "a calculated one from the Materials Project"}, "ground_state": {"method": "r²SCAN", "program": "our DFT code", "energy_above_hull_meV_per_atom": 1, "band_gap_eV": 1.6, "magnetic_order_without_4f_moments": "antiferromagnetic"}, "run_times": {"this_property": ["Our DFT code, HSE06 single point with band energies (24 atoms, 36 k-points, bands at 4 k-points, spin-polarised): 20 min on 16 vCPUs (AMD EPYC)."]}}